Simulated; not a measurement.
{"material": "amorphous SiO₂/largely crystalline HfO₂ with an oxide layer of 75% Zr and 25% P", "family": "dipole layers between amorphous silica and largely crystalline hafnia", "design": {"dopant": "P", "codopant": "Zr", "share": 75}, "added_cations_1e14_per_cm2": {"P": 1.81, "Zr": 5.44}, "method": "Learned potentials made this structure. NEP89 quenched the two films, and PET-MAD relaxed them, and then, with every mass set to 25 u, melted the middle of the stack at 5000 K, held it at 3200 K for 4.5 ps, cooled it to 1400 K in 9 ps and then to 100 K, and relaxed it. r²SCAN at 500 eV (PAW, Γ point, dipole correction) then relaxed it for up to 12 steps, towards 0.12 eV/Å. Atoms tagged 0 stayed where the potentials put them, and those tagged 2 moved as one body. The undoped stacks' and crystalline oxides' values were calculated beforehand in the DFT code, with the same PAW files. A threshold shift is the vacuum step of a blank, which is the same stack with a layer of HfO₂, less this stack's. In trials with P alone, no chain of bonds joined the silica to the hafnia in 3 of 16 cells. The shift of such a cell is that of two separate faces with the oxide between them, and not of a bonded gate stack.", "check_against_measurements": "This method missed its check: for six elements, differences between mean shifts were 0.32 V off, where 0.25 was allowed and predicting no change gives 0.44. That supports a large change's direction, and not its size. The other quantities are unchecked. No measured shift was compared for P. No measured shift was compared for Zr.", "limits": "There is no silicon channel, gate metal or fixed charge, and the layer was put at the interface by hand. The potentials have no explicit long-range electrostatics. PET-MAD's energies favour large dipoles more than r²SCAN's do, so it probably exaggerates differences between layers. The slab's free faces can set its gap. The melt's height is fixed by an assumed volume for each oxide, which the added thickness mostly repeats.", "note": "This is one small glass. Its step scatters from glass to glass by 0.6 to 1.2 V, depending on the layer, so only the mean of many is a prediction. A state's shares are as the DFT code divides it among the atoms, and another division would give other shares.", "zero_of_the_shifts": "The blank only adds HfO₂ to HfO₂, which should shift nothing, yet its vacuum step lies 0.26 ± 0.05 V from that of the stack with no layer, for an unknown cause. So the zero of these shifts is unsure by about that much, and those from the blank were mostly more negative than the measured ones. This layer's mean shift is negative from the blank and positive from the stack with no layer, so the calculation doesn't show which way it moves a threshold.", "threshold_shift_of_all_cells_V": {"mean": -0.114, "standard_error": 0.075, "cells": 125, "mean_from_the_stack_with_no_layer": 0.138}, "r2SCAN": {"vacuum_step_hafnia_less_silica_eV": -0.671, "slab_gap_eV": 4.2, "highest_filled_state_shares": {"O": 0.95, "Si": 0.0, "Hf": 0.05, "P": 0.0, "Zr": 0.0}, "lowest_empty_state_shares": {"O": 0.33, "Si": 0.02, "Hf": 0.05, "P": 0.0, "Zr": 0.59}, "threshold_shift_V": -1.183, "largest_force_left_eV_per_angstrom": 0.1, "dopants": {"P": {"effective_coordination_number": 3.98, "oxygen_bond_angstrom": 1.535, "share_of_its_oxygens_on_Si": 0.25, "share_of_its_oxygens_on_Hf": 0.38}, "Zr": {"effective_coordination_number": 5.03, "oxygen_bond_angstrom": 2.078, "share_of_its_oxygens_on_Si": 0.36, "share_of_its_oxygens_on_Hf": 0.4}}, "Si_O_Si_bridges": 42, "oxygens_on_one_Si": 12, "O_O_bonds": 0}, "structure_from_the_learned_potentials": {"cell_angstrom": [10.5, 10.5, 29.0], "elements": "O O O O O O O O O O Si O O Si O Si O Si Si Si O O Si O Si Si O O O O O O O O O Si Si Si Si O O O O Si Si Si Si O O O O O O Si O Si Si Si O Si Si O O O Si O O O O O O O Hf O O Hf O O O Hf Hf O Hf O Hf Hf Hf Hf O Hf O O Hf O O O Hf Hf Hf O O O O O O O O O O O O Hf Hf O Hf Hf O O O Hf O O Hf O O O O O Hf O O O O O O Hf O O Hf O O O O Hf O O O O O O O O O O O P Zr O O O Zr Zr Zr P O O O Zr Zr", "tags": "0000001010011001100101110011100000010111111100110101001010111010101111111112112222111122112121221122222111122212112212111111212121221221221122221111111111111111111111111", "positions_angstrom": [[5.554, 1.892, 6.072], [6.562, 4.452, 5.564], [10.26, 9.547, 7.51], [0.335, 1.472, 8.628], [4.855, 10.169, 7.437], [3.696, 0.195, 5.096], [0.266, 4.918, 10.127], [0.95, 10.071, 5.183], [6.104, 6.06, 15.56], [6.982, 8.707, 7.538], [5.445, 3.518, 6.367], [4.019, 7.825, 13.819], [4.994, 1.363, 10.984], [2.313, 3.588, 6.0], [0.058, 5.784, 7.775], [3.539, 7.119, 9.387], [4.644, 4.362, 12.412], [0.138, 5.9, 6.161], [1.889, 1.726, 8.232], [3.444, 9.23, 13.106], [4.656, 7.613, 8.342], [2.4, 6.194, 8.679], [2.889, 6.853, 14.561], [8.249, 4.191, 9.607], [2.177, 0.62, 5.556], [10.296, 10.442, 8.838], [9.588, 3.636, 11.982], [2.331, 1.641, 11.63], [7.165, 10.483, 11.713], [8.821, 9.131, 5.479], [3.919, 3.954, 5.909], [5.776, 3.847, 7.956], [0.394, 7.495, 5.811], [2.238, 0.575, 7.165], [6.264, 9.827, 5.296], [5.664, 10.386, 11.143], [7.304, 8.705, 5.924], [3.542, 2.019, 10.628], [0.845, 6.079, 9.165], [1.599, 7.723, 14.821], [8.949, 10.474, 9.779], [6.011, 5.123, 10.072], [2.989, 8.536, 9.912], [4.617, 4.819, 10.846], [7.601, 5.665, 6.007], [6.919, 4.729, 8.76], [8.78, 10.425, 11.442], [4.654, 9.581, 12.122], [7.612, 5.646, 7.629], [3.913, 6.272, 10.716], [9.173, 5.46, 5.56], [0.88, 9.964, 9.973], [2.057, 3.175, 7.548], [10.387, 9.056, 5.967], [1.993, 8.87, 12.251], [5.102, 0.3, 5.953], [3.509, 4.2, 13.583], [5.566, 8.991, 8.302], [2.434, 3.042, 13.761], [1.559, 8.688, 10.619], [9.293, 4.677, 10.785], [7.103, 7.134, 5.47], [7.026, 7.308, 13.34], [1.957, 2.213, 5.134], [8.252, 6.289, 13.116], [1.336, 4.87, 5.65], [5.783, 9.53, 9.786], [8.677, 5.998, 11.568], [3.748, 3.595, 10.245], [0.667, 7.397, 10.158], [3.056, 1.392, 9.251], [9.537, 9.135, 12.095], [4.679, 3.082, 18.682], [4.946, 4.619, 19.916], [10.442, 4.143, 18.679], [1.289, 7.344, 22.371], [8.328, 7.161, 20.167], [8.084, 4.625, 19.681], [8.288, 5.978, 23.847], [10.039, 4.678, 23.476], [4.791, 2.094, 22.374], [4.791, 5.975, 23.844], [9.918, 5.855, 19.616], [8.379, 1.82, 20.189], [1.357, 2.677, 18.241], [8.153, 8.487, 18.346], [6.537, 9.927, 23.473], [6.542, 4.682, 23.474], [6.443, 7.116, 18.294], [6.555, 0.534, 19.761], [6.537, 8.455, 22.082], [9.683, 9.774, 17.853], [1.288, 2.093, 22.376], [1.226, 6.58, 20.122], [1.288, 8.784, 23.897], [8.287, 0.725, 23.851], [6.15, 8.247, 14.958], [10.001, 0.3, 19.703], [10.037, 9.929, 23.474], [3.04, 3.204, 22.09], [10.039, 3.205, 22.088], [8.286, 8.784, 23.894], [4.792, 3.535, 23.901], [6.546, 9.739, 18.186], [1.217, 9.844, 19.999], [3.377, 7.013, 18.232], [7.889, 1.181, 16.193], [4.785, 0.725, 23.846], [10.039, 8.454, 22.084], [3.039, 8.456, 22.084], [0.77, 0.189, 14.04], [8.288, 7.343, 22.369], [3.118, 5.864, 19.711], [1.327, 1.878, 20.037], [4.788, 7.343, 22.37], [3.04, 4.678, 23.476], [2.721, 4.125, 18.672], [1.29, 5.974, 23.845], [4.744, 8.876, 16.291], [6.505, 5.909, 19.85], [9.347, 6.69, 17.776], [3.314, 1.676, 18.118], [4.763, 8.429, 18.394], [4.748, 1.827, 20.285], [8.29, 3.536, 23.901], [8.272, 9.777, 20.011], [10.036, 5.926, 21.889], [9.512, 9.41, 15.249], [8.289, 2.092, 22.376], [4.799, 7.143, 20.302], [1.288, 3.532, 23.904], [3.031, 0.677, 21.89], [9.933, 1.752, 18.023], [3.039, 5.928, 21.89], [10.034, 0.676, 21.891], [2.961, 0.274, 19.78], [4.788, 8.783, 23.897], [6.536, 0.677, 21.89], [8.415, 3.108, 18.414], [4.758, 9.815, 19.958], [1.286, 0.724, 23.848], [6.54, 5.927, 21.887], [6.542, 3.206, 22.087], [3.037, 9.93, 23.475], [5.291, 1.231, 16.081], [9.357, 1.225, 12.267], [9.448, 6.821, 14.153], [7.997, 4.852, 13.923], [3.663, 6.176, 15.86], [3.105, 9.695, 17.993], [6.608, 10.151, 14.636], [6.735, 2.067, 14.178], [1.482, 1.184, 16.559], [9.978, 2.41, 14.661], [6.53, 2.24, 18.459], [4.888, 5.21, 15.913], [8.49, 2.89, 13.53], [8.178, 4.292, 16.8], [3.294, 10.271, 14.309], [4.548, 4.116, 14.876], [0.933, 1.817, 13.052], [0.042, 8.694, 13.819], [10.038, 0.577, 16.119], [6.625, 1.029, 15.325], [7.63, 7.962, 16.231], [5.101, 4.515, 17.215], [2.654, 5.586, 13.594], [3.462, 0.198, 16.323], [8.389, 6.072, 16.039]]}, "structure_after_r2SCAN": {"cell_angstrom": [10.5, 10.5, 29.0], "elements": "O O O O O O O O O O Si O O Si O Si O Si Si Si O O Si O Si Si O O O O O O O O O Si Si Si Si O O O O Si Si Si Si O O O O O O Si O Si Si Si O Si Si O O O Si O O O O O O O Hf O O Hf O O O Hf Hf O Hf O Hf Hf Hf Hf O Hf O O Hf O O O Hf Hf Hf O O O O O O O O O O O O Hf Hf O Hf Hf O O O Hf O O Hf O O O O O Hf O O O O O O Hf O O Hf O O O O Hf O O O O O O O O O O O P Zr O O O Zr Zr Zr P O O O Zr Zr", "tags": "0000001010011001100101110011100000010111111100110101001010111010101111111112112222111122112121221122222111122212112212111111212121221221221122221111111111111111111111111", "positions_angstrom": [[5.554, 1.892, 6.072], [6.562, 4.452, 5.564], [10.26, 9.547, 7.51], [0.335, 1.472, 8.628], [4.855, 10.169, 7.437], [3.696, 0.195, 5.096], [0.298, 4.862, 10.095], [0.95, 10.071, 5.183], [6.059, 6.101, 15.27], [6.982, 8.707, 7.538], [5.445, 3.518, 6.367], [3.948, 7.837, 13.694], [5.017, 1.379, 10.95], [2.313, 3.588, 6.0], [0.058, 5.784, 7.775], [3.54, 7.108, 9.374], [4.633, 4.424, 12.443], [0.138, 5.9, 6.161], [1.889, 1.726, 8.232], [3.399, 9.247, 12.989], [4.656, 7.613, 8.342], [2.415, 6.161, 8.672], [2.837, 6.889, 14.487], [8.254, 4.137, 9.55], [2.177, 0.62, 5.556], [10.296, 10.442, 8.838], [9.557, 3.63, 11.93], [2.349, 1.606, 11.607], [7.165, 10.494, 11.675], [8.821, 9.131, 5.479], [3.919, 3.954, 5.909], [5.776, 3.847, 7.956], [0.394, 7.495, 5.811], [2.238, 0.575, 7.165], [6.264, 9.827, 5.296], [5.671, 10.4, 11.11], [7.304, 8.705, 5.924], [3.556, 2.021, 10.621], [0.861, 6.045, 9.153], [1.548, 7.751, 14.766], [8.938, 10.501, 9.743], [6.031, 5.104, 10.09], [2.965, 8.52, 9.871], [4.626, 4.832, 10.867], [7.601, 5.665, 6.007], [6.919, 4.729, 8.76], [8.768, 10.439, 11.4], [4.641, 9.577, 12.045], [7.612, 5.646, 7.629], [3.933, 6.285, 10.707], [9.173, 5.46, 5.56], [0.879, 9.955, 9.947], [2.057, 3.175, 7.548], [10.387, 9.056, 5.967], [1.949, 8.864, 12.184], [5.102, 0.3, 5.953], [3.455, 4.217, 13.565], [5.566, 8.991, 8.302], [2.395, 3.048, 13.704], [1.534, 8.663, 10.57], [9.302, 4.646, 10.71], [7.103, 7.134, 5.47], [7.01, 7.383, 13.104], [1.957, 2.213, 5.134], [8.212, 6.337, 12.917], [1.336, 4.87, 5.65], [5.807, 9.533, 9.768], [8.69, 6.015, 11.395], [3.746, 3.608, 10.284], [0.654, 7.368, 10.122], [3.073, 1.415, 9.233], [9.525, 9.13, 11.998], [4.606, 3.18, 18.455], [4.821, 4.691, 19.728], [10.354, 4.213, 18.445], [1.199, 7.432, 22.104], [8.225, 7.239, 19.905], [7.973, 4.712, 19.385], [8.198, 6.066, 23.58], [9.949, 4.767, 23.208], [4.701, 2.183, 22.107], [4.701, 6.064, 23.576], [9.82, 5.925, 19.364], [8.304, 1.912, 19.923], [1.288, 2.78, 17.963], [8.069, 8.566, 18.108], [6.447, 10.016, 23.206], [6.451, 4.77, 23.207], [6.357, 7.21, 18.043], [6.478, 0.617, 19.498], [6.447, 8.543, 21.814], [9.617, 9.842, 17.629], [1.198, 2.181, 22.108], [1.126, 6.645, 19.859], [1.197, 8.872, 23.629], [8.197, 0.814, 23.583], [6.077, 8.308, 14.727], [9.924, 0.394, 19.455], [9.947, 10.018, 23.207], [2.95, 3.293, 21.822], [9.949, 3.293, 21.82], [8.196, 8.873, 23.626], [4.702, 3.623, 23.633], [6.485, 9.841, 17.924], [1.142, 9.949, 19.745], [3.258, 7.14, 18.008], [7.847, 1.321, 15.798], [4.695, 0.814, 23.579], [9.949, 8.543, 21.817], [2.949, 8.544, 21.817], [0.708, 0.199, 13.986], [8.198, 7.431, 22.101], [3.013, 5.95, 19.448], [1.266, 1.981, 19.764], [4.698, 7.432, 22.102], [2.95, 4.767, 23.209], [2.664, 4.233, 18.337], [1.199, 6.062, 23.577], [4.698, 8.96, 16.072], [6.389, 5.977, 19.584], [9.272, 6.765, 17.533], [3.262, 1.771, 17.865], [4.681, 8.516, 18.168], [4.663, 1.92, 20.026], [8.2, 3.624, 23.633], [8.19, 9.861, 19.766], [9.946, 6.014, 21.621], [9.391, 9.443, 15.079], [8.199, 2.181, 22.108], [4.715, 7.234, 20.032], [1.198, 3.621, 23.636], [2.941, 0.765, 21.622], [9.854, 1.825, 17.764], [2.949, 6.016, 21.622], [9.944, 0.765, 21.623], [2.881, 0.38, 19.53], [4.698, 8.872, 23.63], [6.446, 0.766, 21.622], [8.339, 3.182, 18.156], [4.69, 9.914, 19.711], [1.196, 0.813, 23.581], [6.45, 6.016, 21.619], [6.451, 3.294, 21.819], [2.947, 10.019, 23.207], [5.238, 1.319, 15.819], [9.355, 1.224, 12.229], [9.408, 6.836, 13.979], [7.928, 4.911, 13.722], [3.663, 6.254, 15.764], [3.033, 9.783, 17.765], [6.524, 10.211, 14.382], [6.6, 2.126, 13.837], [1.422, 1.256, 16.364], [10.026, 2.502, 14.546], [6.453, 2.316, 18.191], [4.885, 5.292, 15.797], [8.453, 2.948, 13.499], [8.149, 4.31, 16.498], [3.22, 10.332, 14.134], [4.434, 4.109, 14.908], [0.895, 1.825, 12.98], [-0.006, 8.706, 13.741], [9.98, 0.632, 15.913], [6.532, 1.111, 15.011], [7.542, 8.014, 15.99], [5.215, 4.72, 17.138], [2.578, 5.592, 13.565], [3.405, 0.299, 16.122], [8.339, 6.129, 15.815]]}, "run_times": ["melt and quench of 2 cells with the learned potential PET-MAD, 64 runs (169 atoms): 2,249 to 5,240 s each on 4 vCPUs (AMD EPYC, Intel Xeon).", "r²SCAN relaxation, 126 runs (169 atoms): 118 to 813 s each on 16 vCPUs (AMD EPYC, Intel Xeon).", "HSE06 single point, 3 runs (169 atoms): 500 to 731 s each on 16 vCPUs (AMD EPYC)."]}